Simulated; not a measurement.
{"formula": "Ba2MgPd", "space_group": "R3m", "property": "Bader charges", "method": {"name": "r²SCAN+rVV10, with Bader's analysis of the density", "program": "our DFT code", "known_error": "In our tests on over 100 crystals, our DFT code's and VASP's mean charges of an element differed by 0.01 e in the median, and by about 0.3 e at most, in perchlorates, where our DFT code's match a calculation with all the electrons."}, "notes": ["Sites are numbered by element in the order of the structure's list, and are given only where an element's atoms differ by 0.05 e or more.", "A Bader charge is not an oxidation state: in a salt it's usually smaller, and in an alloy it also counts how the atoms share the space.", "Our own script averages the atoms' charges, and gives any maximum of the density on a bond between two like atoms of a non-metal or metalloid to those atoms.", "Electrons between the atoms, as in an electride, count as an atom's unless the density has a maximum there."], "values": {"mean_charges_e": {"Ba": 0.75, "Mg": 0.89, "Pd": -2.38}, "charges_of_unlike_sites_e": {"Ba1": 0.8, "Ba2": 0.7}, "mean_basin_volumes_Å3": {"Ba": 48.8, "Mg": 17.3, "Pd": 45.8}}, "structure": {"cell": {"a": 4.661, "c": 25.616}, "sites": [["Ba", "3a", 0, 0, 0], ["Ba", "3a", 0, 0, 0.1757], ["Mg", "3a", 0, 0, 0.4211], ["Pd", "3a", 0, 0, 0.7554]], "relaxed_in": "r²SCAN+rVV10", "starting_structure": "a calculated one from the Alexandria database"}, "ground_state": {"method": "r²SCAN+rVV10", "program": "our DFT code", "energy_above_hull_meV_per_atom": 56, "magnetic_order": "none"}, "run_times": {"this_property": ["Our DFT code, r²SCAN+rVV10 single point with Bader charges (4 atoms, 1,372 k-points): 27 s on 4 vCPUs (AMD EPYC)."]}}